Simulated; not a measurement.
{"formula": "Ba3YB9O18", "space_group": "P6_3/m", "property": "electric field gradients and quadrupole couplings", "method": {"name": "r²SCAN", "program": "dft", "known_error": "In our tests on 74 crystals, 83 quadrupole couplings of various elements lay typically 10% from the measured ones, and within 25% four times in five, though small ones can be far off."}, "notes": ["The gradients are for atoms at rest. Vzz is the tensor's principal value of largest size. A coupling is the size of eQVzz/h, for the isotope's tabulated quadrupole moment Q (Stone, IAEA, INDC(NDS)-0833, 2021). A site's number counts its element's sites in the structure's order.", "The remaining notes are on the crystal's structure and ground state.", "The gap in r²SCAN is typically 20 to 30% too narrow, by our tests."], "values": {"sites": {"Ba1": {"Vzz_1e21_V_per_m2": 18.2, "asymmetry": 0.0, "isotope": "137Ba", "quadrupole_coupling_size_MHz": 104, "highest_NQR_line_MHz": 51.8}, "Ba2": {"Vzz_1e21_V_per_m2": 5.89, "asymmetry": 0.0, "isotope": "137Ba", "quadrupole_coupling_size_MHz": 33.6, "highest_NQR_line_MHz": 16.8}, "Y": {"Vzz_1e21_V_per_m2": -6.05, "asymmetry": 0.0}, "B1": {"Vzz_1e21_V_per_m2": 2.55, "asymmetry": 0.68, "Vzz_axis": "along c", "isotope": "11B", "quadrupole_coupling_size_MHz": 2.5, "highest_NQR_line_MHz": 1.34}, "B2": {"Vzz_1e21_V_per_m2": 2.58, "asymmetry": 0.61, "Vzz_axis": "along c", "isotope": "11B", "quadrupole_coupling_size_MHz": 2.53, "highest_NQR_line_MHz": 1.34}, "O1": {"Vzz_1e21_V_per_m2": -5.88, "asymmetry": 0.33, "isotope": "17O", "quadrupole_coupling_size_MHz": 3.64, "highest_NQR_line_MHz": 1.07}, "O2": {"Vzz_1e21_V_per_m2": 7.85, "asymmetry": 0.42, "isotope": "17O", "quadrupole_coupling_size_MHz": 4.86, "highest_NQR_line_MHz": 1.41}, "O3": {"Vzz_1e21_V_per_m2": -6.03, "asymmetry": 0.4, "isotope": "17O", "quadrupole_coupling_size_MHz": 3.73, "highest_NQR_line_MHz": 1.09}, "O4": {"Vzz_1e21_V_per_m2": 7.8, "asymmetry": 0.44, "isotope": "17O", "quadrupole_coupling_size_MHz": 4.83, "highest_NQR_line_MHz": 1.4}}}, "structure": {"cell": {"a": 7.215, "c": 16.859}, "sites": [["Ba", "2a", 0, 0, 0.25], ["Ba", "4f", "1/3", "2/3", 0.1303], ["Y", "2b", 0, 0, 0], ["B", "6h", 0.4951, 0.1165, 0.25], ["B", "12i", 0.1647, 0.4495, 0.5824], ["O", "6h", 0.0814, 0.4143, 0.25], ["O", "6h", 0.458, 0.2905, 0.25], ["O", "12i", 0.0042, 0.2495, 0.5828], ["O", "12i", 0.1234, 0.62, 0.5816]], "relaxed_in": "r²SCAN", "starting_structure": "a measured one from the Crystallography Open Database"}, "ground_state": {"method": "r²SCAN", "program": "dft", "energy_above_hull_meV_per_atom": 4, "magnetic_order": "none"}, "notes_on_the_results": {"notes": ["By Löwdin's projections, B1's p orbital along the axis of Vzz holds 0.53 electrons, and the two across it 0.63 each on average; B2's p orbital along the axis of Vzz holds 0.53 electrons, and the two across it 0.63 each on average. These counts move charge from anions to cations, so they compare only between sites with like neighbours, and to about 0.03 electron. In our tests an imbalance of under 0.2 electron followed the gradient poorly."]}, "run_times": {"this_property": ["r²SCAN single point with electric field gradients (62 atoms, 75 k-points): 11 s on 16 vCPUs (AMD EPYC).", "r²SCAN single point (62 atoms, 75 k-points): 24 s on 16 vCPUs (AMD EPYC).", "Together these used 9.3 vCPU-minutes."]}}